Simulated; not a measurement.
{"series": "exchange with a surface group, as a guest atom changes (reaction: SiH₄(g) + Cl* → H* + SiH₃Cl(g); crystal: Si; face: (001)-2×1; cover of the other sites: Cl; at a surface Si atom)", "what_changes": "a guest atom", "about": "These values are gathered from the members' own records, and the series may have further members that aren't given here. A pair of members is compared in the methods that have both. The methods disagree on it if two put it in opposite orders, each by more than any stated margin, and it's otherwise too close to tell if one is within that margin. Signs are counted likewise. A percentage is null where the mean size is within the margin. Agreement between methods doesn't show that they're right.", "quantities": [{"quantity": "the barrier from the lowest earlier minimum on the surface to the saddle, in eV", "methods_and_checks": [{"for": ["none", "with one C atom just under the site", "with one Ge atom just under the site"], "about": "Plane-wave PAW DFT on slabs in the DFT code, with no zero-point terms. A learned potential proposed the structures, r²SCAN+rVV10 converged them, and any other method is a single point on those. This sort of step hasn't been checked against measurements. Where 17 of our saddles' energies from the gas were set against experiments, mostly for small molecules on silicon and metals, r²SCAN+rVV10 was off by 0.38 eV on average (70% of their mean size), and too low in 16. On the same structures the error was 0.30 eV (55%) in rev-vdW-DF2, 0.28 eV (51%) in RPBE. RPBE has no dispersion term, so can put a state that dispersion binds, as it does a large adsorbed molecule, far too high. The methods' agreement is therefore also counted without it. A value “on a cluster” is a hybrid's on the slab, corrected to the named method on a cluster that is cut from it, and so isn't independent of that hybrid's."}, {"for": ["with one P atom just under the site"], "about": "Plane-wave PAW DFT on slabs in the DFT code, with no zero-point terms. A learned potential proposed the structures, r²SCAN+rVV10 converged them, and any other method is a single point on those. This sort of step hasn't been checked against measurements. Where 17 of our saddles' energies from the gas were set against experiments, mostly for small molecules on silicon and metals, r²SCAN+rVV10 was off by 0.38 eV on average (70% of their mean size), and too low in 16. On the same structures the error was 0.30 eV (55%) in rev-vdW-DF2, 0.28 eV (51%) in RPBE. RPBE has no dispersion term, so can put a state that dispersion binds, as it does a large adsorbed molecule, far too high. The methods' agreement is therefore also counted without it."}], "members": [{"member": "none", "note": "Its own record lists a doubt.", "r²SCAN+rVV10": 1.57, "CCSD(T) on a cluster": 1.72, "HSE06-D3(BJ)": 1.53, "rev-vdW-DF2": 1.49, "RPBE": 2.05, "ωB97M-V": 1.65}, {"member": "with one C atom just under the site", "r²SCAN+rVV10": 1.48, "CCSD(T) on a cluster": 1.63, "HSE06-D3(BJ)": 1.43, "rev-vdW-DF2": 1.41, "RPBE": 2.03, "ωB97M-V": 1.55}, {"member": "with one Ge atom just under the site", "note": "Its own record lists a doubt.", "r²SCAN+rVV10": 1.58, "CCSD(T) on a cluster": 1.74, "HSE06-D3(BJ)": 1.55, "rev-vdW-DF2": 1.51, "RPBE": 2.06, "ωB97M-V": 1.67}, {"member": "with one P atom just under the site", "note": "Its own record lists a doubt. The program warned of one of its states in HSE06-D3(BJ).", "r²SCAN+rVV10": 1.54, "HSE06-D3(BJ)": 1.56, "rev-vdW-DF2": 1.45, "RPBE": 1.92}], "agreement": {"margin": 0.03, "all methods but CCSD(T) on a cluster and RPBE": {"on_each_member's_sign": {"agree": 4, "disagree": 0}, "on_each_pair's_order": {"agree": 3, "disagree": 0, "too_close_to_tell": 3}}, "all methods": {"on_each_member's_sign": {"agree": 4, "disagree": 0}, "on_each_pair's_order": {"agree": 0, "disagree": 1, "too_close_to_tell": 5}}, "HSE06-D3(BJ) against r²SCAN+rVV10": {"on_each_member's_sign": {"agree": 4, "disagree": 0}, "on_each_pair's_order": {"agree": 3, "disagree": 0, "too_close_to_tell": 3}, "mean_difference": -0.025, "mean_absolute_difference_as_percent_of_the_mean_size": 2.3, "mean_absolute_difference_in_changes_between_members_as_percent_of_their_mean_size": 66.7}, "rev-vdW-DF2 against r²SCAN+rVV10": {"on_each_member's_sign": {"agree": 4, "disagree": 0}, "on_each_pair's_order": {"agree": 4, "disagree": 0, "too_close_to_tell": 2}, "mean_difference": -0.0775, "mean_absolute_difference_as_percent_of_the_mean_size": 5.0, "mean_absolute_difference_in_changes_between_members_as_percent_of_their_mean_size": 21.2}, "ωB97M-V against r²SCAN+rVV10": {"on_each_member's_sign": {"agree": 3, "disagree": 0}, "on_each_pair's_order": {"agree": 2, "disagree": 0, "too_close_to_tell": 1}, "mean_difference": 0.08, "mean_absolute_difference_as_percent_of_the_mean_size": 5.2, "mean_absolute_difference_in_changes_between_members_as_percent_of_their_mean_size": 20.0}, "RPBE against r²SCAN+rVV10": {"on_each_member's_sign": {"agree": 4, "disagree": 0}, "on_each_pair's_order": {"agree": 1, "disagree": 1, "too_close_to_tell": 4}, "mean_difference": 0.472, "mean_absolute_difference_as_percent_of_the_mean_size": 30.6, "mean_absolute_difference_in_changes_between_members_as_percent_of_their_mean_size": 154.5}, "CCSD(T) on a cluster against r²SCAN+rVV10": {"on_each_member's_sign": {"agree": 3, "disagree": 0}, "on_each_pair's_order": {"agree": 2, "disagree": 0, "too_close_to_tell": 1}, "mean_difference": 0.153, "mean_absolute_difference_as_percent_of_the_mean_size": 9.9, "mean_absolute_difference_in_changes_between_members_as_percent_of_their_mean_size": 10.0}}}, {"quantity": "the largest rise on the whole way from the reactants to the products, any desorption included, in eV", "methods_and_checks": [{"for": ["none", "with one C atom just under the site", "with one Ge atom just under the site"], "about": "Plane-wave PAW DFT on slabs in the DFT code, with no zero-point terms. A learned potential proposed the structures, r²SCAN+rVV10 converged them, and any other method is a single point on those. This sort of step hasn't been checked against measurements. Where 17 of our saddles' energies from the gas were set against experiments, mostly for small molecules on silicon and metals, r²SCAN+rVV10 was off by 0.38 eV on average (70% of their mean size), and too low in 16. On the same structures the error was 0.30 eV (55%) in rev-vdW-DF2, 0.28 eV (51%) in RPBE. RPBE has no dispersion term, so can put a state that dispersion binds, as it does a large adsorbed molecule, far too high. The methods' agreement is therefore also counted without it. A value “on a cluster” is a hybrid's on the slab, corrected to the named method on a cluster that is cut from it, and so isn't independent of that hybrid's."}, {"for": ["with one P atom just under the site"], "about": "Plane-wave PAW DFT on slabs in the DFT code, with no zero-point terms. A learned potential proposed the structures, r²SCAN+rVV10 converged them, and any other method is a single point on those. This sort of step hasn't been checked against measurements. Where 17 of our saddles' energies from the gas were set against experiments, mostly for small molecules on silicon and metals, r²SCAN+rVV10 was off by 0.38 eV on average (70% of their mean size), and too low in 16. On the same structures the error was 0.30 eV (55%) in rev-vdW-DF2, 0.28 eV (51%) in RPBE. RPBE has no dispersion term, so can put a state that dispersion binds, as it does a large adsorbed molecule, far too high. The methods' agreement is therefore also counted without it."}], "members": [{"member": "none", "note": "Its own record lists a doubt.", "r²SCAN+rVV10": 1.57, "CCSD(T) on a cluster": 1.72, "HSE06-D3(BJ)": 1.53, "rev-vdW-DF2": 1.49, "RPBE": 2.13, "ωB97M-V": 1.65}, {"member": "with one C atom just under the site", "r²SCAN+rVV10": 1.48, "CCSD(T) on a cluster": 1.63, "HSE06-D3(BJ)": 1.43, "rev-vdW-DF2": 1.41, "RPBE": 2.11, "ωB97M-V": 1.55}, {"member": "with one Ge atom just under the site", "note": "Its own record lists a doubt.", "r²SCAN+rVV10": 1.58, "CCSD(T) on a cluster": 1.74, "HSE06-D3(BJ)": 1.55, "rev-vdW-DF2": 1.51, "RPBE": 2.14, "ωB97M-V": 1.67}, {"member": "with one P atom just under the site", "note": "Its own record lists a doubt. The program warned of one of its states in HSE06-D3(BJ).", "r²SCAN+rVV10": 1.54, "HSE06-D3(BJ)": 1.56, "rev-vdW-DF2": 1.45, "RPBE": 2.0}], "agreement": {"margin": 0.03, "all methods but CCSD(T) on a cluster and RPBE": {"on_each_member's_sign": {"agree": 4, "disagree": 0}, "on_each_pair's_order": {"agree": 3, "disagree": 0, "too_close_to_tell": 3}}, "all methods": {"on_each_member's_sign": {"agree": 4, "disagree": 0}, "on_each_pair's_order": {"agree": 0, "disagree": 1, "too_close_to_tell": 5}}, "HSE06-D3(BJ) against r²SCAN+rVV10": {"on_each_member's_sign": {"agree": 4, "disagree": 0}, "on_each_pair's_order": {"agree": 3, "disagree": 0, "too_close_to_tell": 3}, "mean_difference": -0.025, "mean_absolute_difference_as_percent_of_the_mean_size": 2.3, "mean_absolute_difference_in_changes_between_members_as_percent_of_their_mean_size": 66.7}, "rev-vdW-DF2 against r²SCAN+rVV10": {"on_each_member's_sign": {"agree": 4, "disagree": 0}, "on_each_pair's_order": {"agree": 4, "disagree": 0, "too_close_to_tell": 2}, "mean_difference": -0.0775, "mean_absolute_difference_as_percent_of_the_mean_size": 5.0, "mean_absolute_difference_in_changes_between_members_as_percent_of_their_mean_size": 21.2}, "ωB97M-V against r²SCAN+rVV10": {"on_each_member's_sign": {"agree": 3, "disagree": 0}, "on_each_pair's_order": {"agree": 2, "disagree": 0, "too_close_to_tell": 1}, "mean_difference": 0.08, "mean_absolute_difference_as_percent_of_the_mean_size": 5.2, "mean_absolute_difference_in_changes_between_members_as_percent_of_their_mean_size": 20.0}, "RPBE against r²SCAN+rVV10": {"on_each_member's_sign": {"agree": 4, "disagree": 0}, "on_each_pair's_order": {"agree": 1, "disagree": 1, "too_close_to_tell": 4}, "mean_difference": 0.552, "mean_absolute_difference_as_percent_of_the_mean_size": 35.8, "mean_absolute_difference_in_changes_between_members_as_percent_of_their_mean_size": 154.5}, "CCSD(T) on a cluster against r²SCAN+rVV10": {"on_each_member's_sign": {"agree": 3, "disagree": 0}, "on_each_pair's_order": {"agree": 2, "disagree": 0, "too_close_to_tell": 1}, "mean_difference": 0.153, "mean_absolute_difference_as_percent_of_the_mean_size": 9.9, "mean_absolute_difference_in_changes_between_members_as_percent_of_their_mean_size": 10.0}}}, {"quantity": "the saddle's energy from the gas, in eV", "methods_and_checks": [{"for": ["none", "with one C atom just under the site", "with one Ge atom just under the site"], "about": "Plane-wave PAW DFT on slabs in the DFT code, with no zero-point terms. A learned potential proposed the structures, r²SCAN+rVV10 converged them, and any other method is a single point on those. This sort of step hasn't been checked against measurements. Where 17 of our saddles' energies from the gas were set against experiments, mostly for small molecules on silicon and metals, r²SCAN+rVV10 was off by 0.38 eV on average (70% of their mean size), and too low in 16. On the same structures the error was 0.30 eV (55%) in rev-vdW-DF2, 0.28 eV (51%) in RPBE. RPBE has no dispersion term, so can put a state that dispersion binds, as it does a large adsorbed molecule, far too high. The methods' agreement is therefore also counted without it. A value “on a cluster” is a hybrid's on the slab, corrected to the named method on a cluster that is cut from it, and so isn't independent of that hybrid's."}, {"for": ["with one P atom just under the site"], "about": "Plane-wave PAW DFT on slabs in the DFT code, with no zero-point terms. A learned potential proposed the structures, r²SCAN+rVV10 converged them, and any other method is a single point on those. This sort of step hasn't been checked against measurements. Where 17 of our saddles' energies from the gas were set against experiments, mostly for small molecules on silicon and metals, r²SCAN+rVV10 was off by 0.38 eV on average (70% of their mean size), and too low in 16. On the same structures the error was 0.30 eV (55%) in rev-vdW-DF2, 0.28 eV (51%) in RPBE. RPBE has no dispersion term, so can put a state that dispersion binds, as it does a large adsorbed molecule, far too high. The methods' agreement is therefore also counted without it."}], "members": [{"member": "none", "note": "Its own record lists a doubt.", "r²SCAN+rVV10": 1.44, "CCSD(T) on a cluster": 1.57, "HSE06-D3(BJ)": 1.36, "rev-vdW-DF2": 1.36, "RPBE": 2.13, "ωB97M-V": 1.5}, {"member": "with one C atom just under the site", "r²SCAN+rVV10": 1.34, "CCSD(T) on a cluster": 1.46, "HSE06-D3(BJ)": 1.24, "rev-vdW-DF2": 1.27, "RPBE": 2.11, "ωB97M-V": 1.39}, {"member": "with one Ge atom just under the site", "note": "Its own record lists a doubt.", "r²SCAN+rVV10": 1.45, "CCSD(T) on a cluster": 1.59, "HSE06-D3(BJ)": 1.37, "rev-vdW-DF2": 1.38, "RPBE": 2.14, "ωB97M-V": 1.52}, {"member": "with one P atom just under the site", "note": "Its own record lists a doubt. The program warned of one of its states in HSE06-D3(BJ).", "r²SCAN+rVV10": 1.41, "HSE06-D3(BJ)": 1.39, "rev-vdW-DF2": 1.32, "RPBE": 2.0}], "agreement": {"margin": 0.03, "all methods but CCSD(T) on a cluster and RPBE": {"on_each_member's_sign": {"agree": 4, "disagree": 0}, "on_each_pair's_order": {"agree": 3, "disagree": 0, "too_close_to_tell": 3}}, "all methods": {"on_each_member's_sign": {"agree": 4, "disagree": 0}, "on_each_pair's_order": {"agree": 0, "disagree": 1, "too_close_to_tell": 5}}, "HSE06-D3(BJ) against r²SCAN+rVV10": {"on_each_member's_sign": {"agree": 4, "disagree": 0}, "on_each_pair's_order": {"agree": 3, "disagree": 0, "too_close_to_tell": 3}, "mean_difference": -0.07, "mean_absolute_difference_as_percent_of_the_mean_size": 5.0, "mean_absolute_difference_in_changes_between_members_as_percent_of_their_mean_size": 66.7}, "rev-vdW-DF2 against r²SCAN+rVV10": {"on_each_member's_sign": {"agree": 4, "disagree": 0}, "on_each_pair's_order": {"agree": 4, "disagree": 0, "too_close_to_tell": 2}, "mean_difference": -0.0775, "mean_absolute_difference_as_percent_of_the_mean_size": 5.5, "mean_absolute_difference_in_changes_between_members_as_percent_of_their_mean_size": 19.4}, "ωB97M-V against r²SCAN+rVV10": {"on_each_member's_sign": {"agree": 3, "disagree": 0}, "on_each_pair's_order": {"agree": 2, "disagree": 0, "too_close_to_tell": 1}, "mean_difference": 0.06, "mean_absolute_difference_as_percent_of_the_mean_size": 4.3, "mean_absolute_difference_in_changes_between_members_as_percent_of_their_mean_size": 18.2}, "RPBE against r²SCAN+rVV10": {"on_each_member's_sign": {"agree": 4, "disagree": 0}, "on_each_pair's_order": {"agree": 1, "disagree": 1, "too_close_to_tell": 4}, "mean_difference": 0.685, "mean_absolute_difference_as_percent_of_the_mean_size": 48.6, "mean_absolute_difference_in_changes_between_members_as_percent_of_their_mean_size": 150.0}, "CCSD(T) on a cluster against r²SCAN+rVV10": {"on_each_member's_sign": {"agree": 3, "disagree": 0}, "on_each_pair's_order": {"agree": 2, "disagree": 0, "too_close_to_tell": 1}, "mean_difference": 0.13, "mean_absolute_difference_as_percent_of_the_mean_size": 9.2, "mean_absolute_difference_in_changes_between_members_as_percent_of_their_mean_size": 18.2}}}, {"quantity": "the adsorption energy, in eV", "methods_and_checks": [{"for": ["none", "with one C atom just under the site", "with one Ge atom just under the site"], "about": "Plane-wave PAW DFT on slabs in the DFT code, with no zero-point terms. A learned potential proposed the structures, r²SCAN+rVV10 converged them, and any other method is a single point on those. This sort of step hasn't been checked against measurements. Where 17 of our saddles' energies from the gas were set against experiments, mostly for small molecules on silicon and metals, r²SCAN+rVV10 was off by 0.38 eV on average (70% of their mean size), and too low in 16. On the same structures the error was 0.30 eV (55%) in rev-vdW-DF2, 0.28 eV (51%) in RPBE. RPBE has no dispersion term, so can put a state that dispersion binds, as it does a large adsorbed molecule, far too high. The methods' agreement is therefore also counted without it. A value “on a cluster” is a hybrid's on the slab, corrected to the named method on a cluster that is cut from it, and so isn't independent of that hybrid's."}, {"for": ["with one P atom just under the site"], "about": "Plane-wave PAW DFT on slabs in the DFT code, with no zero-point terms. A learned potential proposed the structures, r²SCAN+rVV10 converged them, and any other method is a single point on those. This sort of step hasn't been checked against measurements. Where 17 of our saddles' energies from the gas were set against experiments, mostly for small molecules on silicon and metals, r²SCAN+rVV10 was off by 0.38 eV on average (70% of their mean size), and too low in 16. On the same structures the error was 0.30 eV (55%) in rev-vdW-DF2, 0.28 eV (51%) in RPBE. RPBE has no dispersion term, so can put a state that dispersion binds, as it does a large adsorbed molecule, far too high. The methods' agreement is therefore also counted without it."}], "members": [{"member": "none", "note": "Its own record lists a doubt.", "r²SCAN+rVV10": -0.13, "CCSD(T) on a cluster": -0.15, "HSE06-D3(BJ)": -0.18, "rev-vdW-DF2": -0.13, "RPBE": 0.08, "ωB97M-V": -0.16}, {"member": "with one C atom just under the site", "r²SCAN+rVV10": -0.14, "CCSD(T) on a cluster": -0.16, "HSE06-D3(BJ)": -0.19, "rev-vdW-DF2": -0.14, "RPBE": 0.07, "ωB97M-V": -0.17}, {"member": "with one Ge atom just under the site", "note": "Its own record lists a doubt.", "r²SCAN+rVV10": -0.13, "CCSD(T) on a cluster": -0.15, "HSE06-D3(BJ)": -0.18, "rev-vdW-DF2": -0.13, "RPBE": 0.08, "ωB97M-V": -0.15}, {"member": "with one P atom just under the site", "note": "Its own record lists a doubt. The program warned of one of its states in HSE06-D3(BJ).", "r²SCAN+rVV10": -0.13, "HSE06-D3(BJ)": -0.18, "rev-vdW-DF2": -0.13, "RPBE": 0.08}], "agreement": {"margin": 0.03, "all methods but CCSD(T) on a cluster and RPBE": {"on_each_member's_sign": {"agree": 4, "disagree": 0}, "on_each_pair's_order": {"agree": 0, "disagree": 0, "too_close_to_tell": 6}}, "all methods": {"on_each_member's_sign": {"agree": 0, "disagree": 4}, "on_each_pair's_order": {"agree": 0, "disagree": 0, "too_close_to_tell": 6}}, "HSE06-D3(BJ) against r²SCAN+rVV10": {"on_each_member's_sign": {"agree": 4, "disagree": 0}, "on_each_pair's_order": {"agree": 0, "disagree": 0, "too_close_to_tell": 6}, "mean_difference": -0.05, "mean_absolute_difference_as_percent_of_the_mean_size": 37.7, "mean_absolute_difference_in_changes_between_members_as_percent_of_their_mean_size": null}, "rev-vdW-DF2 against r²SCAN+rVV10": {"on_each_member's_sign": {"agree": 4, "disagree": 0}, "on_each_pair's_order": {"agree": 0, "disagree": 0, "too_close_to_tell": 6}, "mean_difference": 0.0, "mean_absolute_difference_as_percent_of_the_mean_size": 0.0, "mean_absolute_difference_in_changes_between_members_as_percent_of_their_mean_size": null}, "ωB97M-V against r²SCAN+rVV10": {"on_each_member's_sign": {"agree": 3, "disagree": 0}, "on_each_pair's_order": {"agree": 0, "disagree": 0, "too_close_to_tell": 3}, "mean_difference": -0.0267, "mean_absolute_difference_as_percent_of_the_mean_size": 20.0, "mean_absolute_difference_in_changes_between_members_as_percent_of_their_mean_size": null}, "RPBE against r²SCAN+rVV10": {"on_each_member's_sign": {"agree": 0, "disagree": 4}, "on_each_pair's_order": {"agree": 0, "disagree": 0, "too_close_to_tell": 6}, "mean_difference": 0.21, "mean_absolute_difference_as_percent_of_the_mean_size": 158.5, "mean_absolute_difference_in_changes_between_members_as_percent_of_their_mean_size": null}, "CCSD(T) on a cluster against r²SCAN+rVV10": {"on_each_member's_sign": {"agree": 3, "disagree": 0}, "on_each_pair's_order": {"agree": 0, "disagree": 0, "too_close_to_tell": 3}, "mean_difference": -0.02, "mean_absolute_difference_as_percent_of_the_mean_size": 15.0, "mean_absolute_difference_in_changes_between_members_as_percent_of_their_mean_size": null}}}, {"quantity": "the reaction energy, in eV", "methods_and_checks": [{"for": ["none", "with one C atom just under the site", "with one Ge atom just under the site"], "about": "Plane-wave PAW DFT on slabs in the DFT code, with no zero-point terms. A learned potential proposed the structures, r²SCAN+rVV10 converged them, and any other method is a single point on those. This sort of step hasn't been checked against measurements. Where 17 of our saddles' energies from the gas were set against experiments, mostly for small molecules on silicon and metals, r²SCAN+rVV10 was off by 0.38 eV on average (70% of their mean size), and too low in 16. On the same structures the error was 0.30 eV (55%) in rev-vdW-DF2, 0.28 eV (51%) in RPBE. RPBE has no dispersion term, so can put a state that dispersion binds, as it does a large adsorbed molecule, far too high. The methods' agreement is therefore also counted without it. A value “on a cluster” is a hybrid's on the slab, corrected to the named method on a cluster that is cut from it, and so isn't independent of that hybrid's."}, {"for": ["with one P atom just under the site"], "about": "Plane-wave PAW DFT on slabs in the DFT code, with no zero-point terms. A learned potential proposed the structures, r²SCAN+rVV10 converged them, and any other method is a single point on those. This sort of step hasn't been checked against measurements. Where 17 of our saddles' energies from the gas were set against experiments, mostly for small molecules on silicon and metals, r²SCAN+rVV10 was off by 0.38 eV on average (70% of their mean size), and too low in 16. On the same structures the error was 0.30 eV (55%) in rev-vdW-DF2, 0.28 eV (51%) in RPBE. RPBE has no dispersion term, so can put a state that dispersion binds, as it does a large adsorbed molecule, far too high. The methods' agreement is therefore also counted without it."}], "members": [{"member": "none", "note": "Its own record lists a doubt.", "r²SCAN+rVV10": -0.01, "CCSD(T) on a cluster": -0.03, "HSE06-D3(BJ)": 0.03, "rev-vdW-DF2": 0.01, "RPBE": -0.19, "ωB97M-V": -0.02}, {"member": "with one C atom just under the site", "r²SCAN+rVV10": -0.06, "CCSD(T) on a cluster": -0.06, "HSE06-D3(BJ)": -0.02, "rev-vdW-DF2": -0.03, "RPBE": -0.29, "ωB97M-V": -0.04}, {"member": "with one Ge atom just under the site", "note": "Its own record lists a doubt.", "r²SCAN+rVV10": 0.0, "CCSD(T) on a cluster": -0.02, "HSE06-D3(BJ)": 0.04, "rev-vdW-DF2": 0.02, "RPBE": -0.17, "ωB97M-V": -0.01}, {"member": "with one P atom just under the site", "note": "Its own record lists a doubt. The program warned of one of its states in HSE06-D3(BJ).", "r²SCAN+rVV10": 0.0, "HSE06-D3(BJ)": 0.05, "rev-vdW-DF2": 0.02, "RPBE": -0.2}], "agreement": {"margin": 0.03, "all methods but CCSD(T) on a cluster and RPBE": {"on_each_member's_sign": {"agree": 0, "disagree": 0, "too_close_to_tell": 4}, "on_each_pair's_order": {"agree": 1, "disagree": 0, "too_close_to_tell": 5}}, "all methods": {"on_each_member's_sign": {"agree": 0, "disagree": 2, "too_close_to_tell": 2}, "on_each_pair's_order": {"agree": 1, "disagree": 0, "too_close_to_tell": 5}}, "HSE06-D3(BJ) against r²SCAN+rVV10": {"on_each_member's_sign": {"agree": 0, "disagree": 0, "too_close_to_tell": 4}, "on_each_pair's_order": {"agree": 3, "disagree": 0, "too_close_to_tell": 3}, "mean_difference": 0.0425, "mean_absolute_difference_as_percent_of_the_mean_size": null, "mean_absolute_difference_in_changes_between_members_as_percent_of_their_mean_size": 15.8}, "rev-vdW-DF2 against r²SCAN+rVV10": {"on_each_member's_sign": {"agree": 0, "disagree": 0, "too_close_to_tell": 4}, "on_each_pair's_order": {"agree": 3, "disagree": 0, "too_close_to_tell": 3}, "mean_difference": 0.0225, "mean_absolute_difference_as_percent_of_the_mean_size": null, "mean_absolute_difference_in_changes_between_members_as_percent_of_their_mean_size": 15.8}, "ωB97M-V against r²SCAN+rVV10": {"on_each_member's_sign": {"agree": 1, "disagree": 0, "too_close_to_tell": 2}, "on_each_pair's_order": {"agree": 0, "disagree": 0, "too_close_to_tell": 3}, "mean_difference": 0.0, "mean_absolute_difference_as_percent_of_the_mean_size": null, "mean_absolute_difference_in_changes_between_members_as_percent_of_their_mean_size": 50.0}, "RPBE against r²SCAN+rVV10": {"on_each_member's_sign": {"agree": 1, "disagree": 0, "too_close_to_tell": 3}, "on_each_pair's_order": {"agree": 3, "disagree": 0, "too_close_to_tell": 3}, "mean_difference": -0.195, "mean_absolute_difference_as_percent_of_the_mean_size": null, "mean_absolute_difference_in_changes_between_members_as_percent_of_their_mean_size": 105.3}, "CCSD(T) on a cluster against r²SCAN+rVV10": {"on_each_member's_sign": {"agree": 1, "disagree": 0, "too_close_to_tell": 2}, "on_each_pair's_order": {"agree": 1, "disagree": 0, "too_close_to_tell": 2}, "mean_difference": -0.0133, "mean_absolute_difference_as_percent_of_the_mean_size": null, "mean_absolute_difference_in_changes_between_members_as_percent_of_their_mean_size": 33.3}}}]}